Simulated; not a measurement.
{"material": "amorphous Ca₀.₇Si₀.₃O₁.₃ on Ga₂AsP", "family": "amorphous insulators on silicon, germanium and other cubic channels", "design": {"channel": "Ga2AsP", "host": "Ca", "guest": "Si", "share": 0.3, "nitrogen": 0}, "what": "one periodic stack of amorphous Ca₀.₇Si₀.₃O₁.₃ and Ga₂AsP(001), with two interfaces", "formula": "Ca42Ga48As20O90P20Si18", "method": "A stack is periodic, with two abrupt interfaces on Ga₂AsP(001), and has no native oxide, interlayer, hydrogen or fixed charge. Both of the channel's faces end in Ga. The insulator has just enough extra anions to take the electrons of the faces' cut bonds. The channel is an unstrained, ordered cell of eight atoms, and not a random alloy. The insulator was melted and quenched between the faces by the learned potential PET-MAD, with every mass set to 25 u, under restraints that keep the channel whole, its back bonds free of anions, the anions apart and the film unpolarised. Then r²SCAN relaxed it for up to about eight steps at one k-point, with the channel's inner planes held, and lined up the two sides by the potentials at their atoms. The insulator's edges are medians over 6 cells of the glass alone, which PET-MAD quenched and r²SCAN relaxed. They are from PBE0 with 1/ε∞ of exact exchange, in one snapshot of PET-MAD's zero-point and 300 K vibrations. The channel's edges are HSE06's at r²SCAN's lattice, with the valence edge raised as spin–orbit coupling raises r²SCAN's. The code is our DFT code, but for the channel's lattice and spin–orbit shift and the glass's ε∞, which are VASP's.", "check_against_measurements": {"summary": "This method failed its check, against internal photoemission from one group on 12 channels and photoemission from seven groups on silicon. Between channels, a change in the insulator's conduction edge over the channel's valence edge was 0.68 eV off (root mean square), where 0.5 was allowed and predicting no change gives 0.70. A change of insulator was 0.69 eV off for electrons, against 0.64, and 0.87 for holes, against 0.92. Without silica, both were about twice as far off as predicting no change. Against internal photoemission, the conduction edges of insulators other than silica lay 0.5 eV too low on silicon, on average, and 0.5 eV too high on germanium. Barriers for holes were 0.7 eV too high on average, and Al₂O₃'s and HfO₂'s on silicon 0.9 to 2.3 eV too high. Nine of the alloy channels weren't compared, SiGe among them. The channel's gap, which the barrier for electrons subtracts, is unchecked, as are the density, the permittivity and the bonds.", "properties": {}}, "caveats": ["The potential feels no long-range field, and it sets where the ions near the interface end up, and so the interface's dipole. Melting eight pairs again in r²SCAN moved their mean barriers by up to 0.7 eV, and the standard errors leave that out.", "A stack has a gap if r²SCAN gives it over 0.3 eV at its one k-point. The others are averaged in, and the mean is unsound if they are the majority.", "By our own rule, a cell is partly crystallised if its cations' strongest Bragg peak is over half a perfect crystal's. Glassy ones have 0.15 to 0.4 of it, and some lie between.", "The hybrid's gaps of these glasses can miss those of real films by about 2 eV either way. Silica's is 9.9 eV against a measured 8.9 (Afanas'ev and Stesmans, 2000)."], "this_stack": {"electron_barrier_ev": 1.64, "hole_barrier_ev": 2.882, "r2scan_gap_at_one_k_point_ev": 1.957}, "mean_of_all_stacks": {"electron_barrier_ev": 1.758, "hole_barrier_ev": 2.765, "percent_with_a_gap": 100.0}, "partly_crystallised": false, "strongest_bragg_peak_of_the_cations": 0.186, "mean_atom_of_the_channel_faces": {"bonds_to_insulator_anions": 1.875, "bonds_to_insulator_cations": 0.062, "bonds_along_the_face": 0.0, "share_with_under_four_bonds": 0.125}, "largest_force_left_ev_angstrom": 0.307, "quench_ps": 13.8, "structure_from_learned_potential": {"lattice_angstrom": [[11.115, 0.0, 0.0], [0.0, 11.115, 0.0], [0.0, 0.0, 35.627]], "sites_fractional": [["Ga", 0.0282, 0.0085, 0.39], ["Ga", 0.227, 0.2348, 0.3954], ["Ga", 0.9696, 0.4474, 0.3994], ["Ga", 0.2411, 0.7494, 0.3875], ["Ga", 0.5315, 0.0282, 0.3908], ["Ga", 0.7534, 0.2466, 0.3839], ["Ga", 0.5529, 0.5014, 0.4007], ["Ga", 0.7251, 0.7204, 0.3818], ["P", 0.1178, 0.3688, 0.3558], ["As", 0.3794, 0.1331, 0.3531], ["P", 0.1331, 0.8789, 0.3486], ["As", 0.387, 0.6137, 0.3583], ["P", 0.6295, 0.3786, 0.35], ["As", 0.8861, 0.1185, 0.3498], ["P", 0.6257, 0.8787, 0.3522], ["As", 0.8874, 0.613, 0.3546], ["Ga", 0.0059, 0.2505, 0.3121], ["Ga", 0.2535, 0.0059, 0.3121], ["Ga", 0.007, 0.7498, 0.313], ["Ga", 0.2483, 0.5004, 0.3161], ["Ga", 0.5044, 0.2535, 0.3123], ["Ga", 0.7495, 0.0003, 0.312], ["Ga", 0.4979, 0.7443, 0.3139], ["Ga", 0.7496, 0.5034, 0.312], ["P", 0.125, 0.125, 0.273], ["As", 0.375, 0.375, 0.273], ["P", 0.125, 0.625, 0.273], ["As", 0.375, 0.875, 0.273], ["P", 0.625, 0.125, 0.273], ["As", 0.875, 0.375, 0.273], ["P", 0.625, 0.625, 0.273], ["As", 0.875, 0.875, 0.273], ["Ga", 0.0044, 0.0, 0.234], ["Ga", 0.2456, 0.25, 0.234], ["Ga", 0.0044, 0.5, 0.234], ["Ga", 0.2456, 0.75, 0.234], ["Ga", 0.5044, 0.0, 0.234], ["Ga", 0.7456, 0.25, 0.234], ["Ga", 0.5044, 0.5, 0.234], ["Ga", 0.7456, 0.75, 0.234], ["P", 0.125, 0.375, 0.195], ["As", 0.375, 0.125, 0.195], ["P", 0.125, 0.875, 0.195], ["As", 0.375, 0.625, 0.195], ["P", 0.625, 0.375, 0.195], ["As", 0.875, 0.125, 0.195], ["P", 0.625, 0.875, 0.195], ["As", 0.875, 0.625, 0.195], ["Ga", 0.0044, 0.25, 0.156], ["Ga", 0.2456, 0.0, 0.156], ["Ga", 0.0044, 0.75, 0.156], ["Ga", 0.2456, 0.5, 0.156], ["Ga", 0.5044, 0.25, 0.156], ["Ga", 0.7456, 0.0, 0.156], ["Ga", 0.5044, 0.75, 0.156], ["Ga", 0.7456, 0.5, 0.156], ["P", 0.125, 0.125, 0.117], ["As", 0.375, 0.375, 0.117], ["P", 0.125, 0.625, 0.117], ["As", 0.375, 0.875, 0.117], ["P", 0.625, 0.125, 0.117], ["As", 0.875, 0.375, 0.117], ["P", 0.625, 0.625, 0.117], ["As", 0.875, 0.875, 0.117], ["Ga", 0.0113, 0.0038, 0.0771], ["Ga", 0.2423, 0.2495, 0.0758], ["Ga", 0.9995, 0.5077, 0.0762], ["Ga", 0.2462, 0.748, 0.0774], ["Ga", 0.5055, 0.9997, 0.0792], ["Ga", 0.7437, 0.2555, 0.0774], ["Ga", 0.5047, 0.4971, 0.0766], ["Ga", 0.7513, 0.7407, 0.0788], ["P", 0.1088, 0.3747, 0.0354], ["As", 0.3813, 0.1189, 0.0378], ["P", 0.1372, 0.8795, 0.0376], ["As", 0.3822, 0.6307, 0.0358], ["P", 0.6184, 0.371, 0.0354], ["As", 0.8841, 0.1415, 0.0395], ["P", 0.6306, 0.8713, 0.0443], ["As", 0.8622, 0.6198, 0.0351], ["Ga", 0.9337, 0.2978, 0.9909], ["Ga", 0.294, 0.9691, 0.9965], ["Ga", 0.9833, 0.7768, 0.0064], ["Ga", 0.2659, 0.474, 0.0066], ["Ga", 0.5426, 0.1967, 0.9985], ["Ga", 0.7655, 0.99, 0.0102], ["Ga", 0.5218, 0.7657, 0.9984], ["Ga", 0.6948, 0.5088, 0.9879], ["Ca", 0.7239, 0.2119, 0.7304], ["Ca", 0.8771, 0.2124, 0.6299], ["Ca", 0.5096, 0.1344, 0.828], ["O", 0.4198, 0.8741, 0.9724], ["Ca", 0.1241, 0.4666, 0.6543], ["O", 0.5668, 0.4666, 0.9465], ["O", 0.8478, 0.3441, 0.4155], ["O", 0.0041, 0.247, 0.9488], ["Si", 0.6022, 0.465, 0.7307], ["O", 0.6879, 0.1119, 0.6221], ["Ca", 0.6659, 0.3018, 0.9246], ["O", 0.6603, 0.0834, 0.9833], ["Ca", 0.3762, 0.3443, 0.7555], ["O", 0.8167, 0.369, 0.5969], ["O", 0.6113, 0.7431, 0.518], ["O", 0.4646, 0.8046, 0.5705], ["Si", 0.7366, 0.9922, 0.6466], ["Ca", 0.5769, 0.5682, 0.4853], ["O", 0.4442, 0.7023, 0.6656], ["Ca", 0.8148, 0.7636, 0.9369], ["O", 0.9984, 0.832, 0.9115], ["O", 0.7623, 0.1327, 0.9053], ["O", 0.6904, 0.2434, 0.8445], ["O", 0.0542, 0.592, 0.8984], ["O", 0.5479, 0.3376, 0.7136], ["Ca", 0.6342, 0.3971, 0.5656], ["O", 0.6548, 0.1424, 0.4116], ["O", 0.0624, 0.9311, 0.7518], ["Si", 0.5469, 0.1597, 0.6139], ["Ca", 0.3263, 0.9257, 0.9123], ["O", 0.9869, 0.4676, 0.7146], ["Si", 0.3195, 0.7149, 0.4661], ["O", 0.4319, 0.0678, 0.8841], ["Ca", 0.4829, 0.2189, 0.448], ["Ca", 0.6657, 0.7405, 0.5875], ["O", 0.9724, 0.7276, 0.4654], ["O", 0.2446, 0.6042, 0.6919], ["O", 0.4452, 0.3199, 0.8114], ["O", 0.5175, 0.898, 0.8019], ["O", 0.1017, 0.1837, 0.8145], ["Si", 0.7935, 0.1519, 0.8613], ["Si", 0.3188, 0.6694, 0.8908], ["O", 0.7117, 0.4337, 0.7599], ["Ca", 0.8456, 0.6069, 0.7369], ["O", 0.0467, 0.6875, 0.9666], ["O", 0.9483, 0.243, 0.7416], ["O", 0.8448, 0.7381, 0.6878], ["Si", 0.0744, 0.7123, 0.9227], ["O", 0.8201, 0.3208, 0.6839], ["O", 0.388, 0.1436, 0.5035], ["O", 0.4048, 0.6064, 0.4546], ["Si", 0.5123, 0.1129, 0.5237], ["O", 0.5433, 0.3027, 0.6185], ["O", 0.1924, 0.6399, 0.4781], ["Si", 0.1064, 0.8115, 0.7737], ["O", 0.4597, 0.0812, 0.6409], ["Ca", 0.0626, 0.6188, 0.834], ["O", 0.6706, 0.8415, 0.9023], ["O", 0.0838, 0.0607, 0.881], ["Si", 0.8046, 0.6014, 0.8579], ["Ca", 0.3415, 0.7999, 0.8192], ["Ca", 0.8168, 0.7121, 0.5109], ["O", 0.7092, 0.8559, 0.7572], ["Si", 0.4961, 0.828, 0.5266], ["O", 0.5027, 0.2151, 0.9495], ["O", 0.3883, 0.5901, 0.9225], ["Ca", 0.9747, 0.9098, 0.8533], ["O", 0.2252, 0.036, 0.9546], ["Ca", 0.9662, 0.4101, 0.9089], ["Ca", 0.4571, 0.097, 0.7067], ["O", 0.0179, 0.4987, 0.4475], ["O", 0.6431, 0.6727, 0.9737], ["Si", 0.3066, 0.6582, 0.6533], ["Ca", 0.3182, 0.2078, 0.9216], ["Ca", 0.9523, 0.7631, 0.6285], ["O", 0.8373, 0.8994, 0.4875], ["Si", 0.0737, 0.1868, 0.8591], ["O", 0.5409, 0.9651, 0.518], ["O", 0.9252, 0.231, 0.8594], ["O", 0.4536, 0.4755, 0.5272], ["Ca", 0.6418, 0.7678, 0.6903], ["Ca", 0.1287, 0.125, 0.7549], ["Si", 0.0737, 0.6339, 0.4489], ["Ca", 0.3172, 0.439, 0.4799], ["O", 0.4974, 0.8876, 0.7257], ["O", 0.4806, 0.008, 0.4385], ["Ca", 0.2836, 0.3993, 0.8433], ["Si", 0.9542, 0.3269, 0.7035], ["O", 0.5691, 0.4074, 0.4436], ["Ca", 0.6206, 0.4218, 0.8187], ["Ca", 0.2632, 0.0108, 0.4629], ["Si", 0.4271, 0.4499, 0.9335], ["Ca", 0.397, 0.7068, 0.7284], ["O", 0.0443, 0.2841, 0.6702], ["O", 0.1266, 0.8281, 0.8191], ["O", 0.8689, 0.7289, 0.846], ["O", 0.0081, 0.7028, 0.7659], ["O", 0.9817, 0.5591, 0.6263], ["Ca", 0.8757, 0.9065, 0.7216], ["Si", 0.9638, 0.8838, 0.4646], ["Ca", 0.6783, 0.0019, 0.4648], ["O", 0.6468, 0.6332, 0.4169], ["Ca", 0.7994, 0.4957, 0.6476], ["O", 0.2443, 0.7703, 0.6329], ["Ca", 0.4121, 0.595, 0.573], ["O", 0.7303, 0.0303, 0.6912], ["Si", 0.5828, 0.9317, 0.7615], ["O", 0.0868, 0.9353, 0.4798], ["O", 0.8827, 0.4931, 0.8378], ["Ca", 0.7489, 0.3491, 0.4715], ["O", 0.7584, 0.495, 0.5148], ["O", 0.8042, 0.0249, 0.8391], ["O", 0.4142, 0.3753, 0.8953], ["O", 0.5989, 0.5595, 0.6042], ["O", 0.1155, 0.6605, 0.4068], ["O", 0.7933, 0.5779, 0.9032], ["O", 0.6565, 0.5514, 0.6972], ["O", 0.8812, 0.8983, 0.9831], ["O", 0.6236, 0.1786, 0.5003], ["Ca", 0.5978, 0.0198, 0.9244], ["Ca", 0.9095, 0.5147, 0.5677], ["Ca", 0.9739, 0.3472, 0.8005], ["O", 0.8132, 0.3986, 0.9671], ["O", 0.8762, 0.9746, 0.6354], ["O", 0.4873, 0.534, 0.7502], ["O", 0.5907, 0.0799, 0.76], ["O", 0.1443, 0.4577, 0.7958], ["O", 0.2397, 0.7545, 0.7623], ["Ca", 0.5056, 0.4657, 0.6519], ["O", 0.6625, 0.6098, 0.8439], ["O", 0.522, 0.1332, 0.5689], ["Ca", 0.1412, 0.5659, 0.7449], ["O", 0.3752, 0.7912, 0.5021], ["O", 0.1458, 0.2961, 0.8793], ["Ca", 0.69, 0.8403, 0.8386], ["O", 0.3011, 0.298, 0.4361], ["O", 0.9296, 0.9245, 0.4216], ["Ca", 0.4213, 0.8853, 0.6268], ["O", 0.3178, 0.5353, 0.6273], ["O", 0.3032, 0.1772, 0.7337], ["O", 0.854, 0.7086, 0.5728], ["O", 0.2174, 0.7474, 0.9141], ["Ca", 0.5878, 0.6582, 0.9069], ["O", 0.3276, 0.4046, 0.9645], ["O", 0.1462, 0.0994, 0.4128], ["O", 0.6478, 0.8779, 0.6365], ["O", 0.2907, 0.8136, 0.434], ["O", 0.2722, 0.6075, 0.8529], ["Ca", 0.021, 0.0437, 0.9424], ["O", 0.4151, 0.7711, 0.8781]]}, "structure_after_r2scan": {"lattice_angstrom": [[11.115, 0.0, 0.0], [0.0, 11.115, 0.0], [0.0, 0.0, 35.627]], "sites_fractional": [["Ga", 0.0258, 0.0096, 0.3888], ["Ga", 0.2238, 0.2359, 0.3923], ["Ga", 0.9631, 0.4494, 0.3992], ["Ga", 0.2348, 0.7517, 0.3855], ["Ga", 0.531, 0.0255, 0.3902], ["Ga", 0.7508, 0.2483, 0.3838], ["Ga", 0.545, 0.508, 0.3998], ["Ga", 0.7248, 0.7225, 0.3822], ["P", 0.1126, 0.3711, 0.3549], ["As", 0.3795, 0.1317, 0.3523], ["P", 0.1291, 0.8808, 0.347], ["As", 0.3828, 0.6156, 0.3579], ["P", 0.6261, 0.3807, 0.3502], ["As", 0.8835, 0.1206, 0.3497], ["P", 0.6254, 0.8781, 0.3515], ["As", 0.8846, 0.6135, 0.3545], ["Ga", 0.0051, 0.2503, 0.3117], ["Ga", 0.2531, 0.0062, 0.3115], ["Ga", 0.0049, 0.7485, 0.3126], ["Ga", 0.2456, 0.4994, 0.3158], ["Ga", 0.5048, 0.2535, 0.3121], ["Ga", 0.749, 0.0005, 0.3118], ["Ga", 0.4979, 0.7443, 0.3138], ["Ga", 0.7482, 0.5028, 0.3121], ["P", 0.125, 0.125, 0.273], ["As", 0.375, 0.375, 0.273], ["P", 0.125, 0.625, 0.273], ["As", 0.375, 0.875, 0.273], ["P", 0.625, 0.125, 0.273], ["As", 0.875, 0.375, 0.273], ["P", 0.625, 0.625, 0.273], ["As", 0.875, 0.875, 0.273], ["Ga", 0.0044, 0.0, 0.234], ["Ga", 0.2456, 0.25, 0.234], ["Ga", 0.0044, 0.5, 0.234], ["Ga", 0.2456, 0.75, 0.234], ["Ga", 0.5044, 0.0, 0.234], ["Ga", 0.7456, 0.25, 0.234], ["Ga", 0.5044, 0.5, 0.234], ["Ga", 0.7456, 0.75, 0.234], ["P", 0.125, 0.375, 0.195], ["As", 0.375, 0.125, 0.195], ["P", 0.125, 0.875, 0.195], ["As", 0.375, 0.625, 0.195], ["P", 0.625, 0.375, 0.195], ["As", 0.875, 0.125, 0.195], ["P", 0.625, 0.875, 0.195], ["As", 0.875, 0.625, 0.195], ["Ga", 0.0044, 0.25, 0.156], ["Ga", 0.2456, 0.0, 0.156], ["Ga", 0.0044, 0.75, 0.156], ["Ga", 0.2456, 0.5, 0.156], ["Ga", 0.5044, 0.25, 0.156], ["Ga", 0.7456, 0.0, 0.156], ["Ga", 0.5044, 0.75, 0.156], ["Ga", 0.7456, 0.5, 0.156], ["P", 0.125, 0.125, 0.117], ["As", 0.375, 0.375, 0.117], ["P", 0.125, 0.625, 0.117], ["As", 0.375, 0.875, 0.117], ["P", 0.625, 0.125, 0.117], ["As", 0.875, 0.375, 0.117], ["P", 0.625, 0.625, 0.117], ["As", 0.875, 0.875, 0.117], ["Ga", 0.0107, 0.0036, 0.0774], ["Ga", 0.2434, 0.2476, 0.0761], ["Ga", 0.0041, 0.503, 0.0777], ["Ga", 0.2464, 0.7464, 0.0775], ["Ga", 0.5056, 0.9988, 0.079], ["Ga", 0.7426, 0.2533, 0.0771], ["Ga", 0.5062, 0.4934, 0.0767], ["Ga", 0.7481, 0.7465, 0.0797], ["P", 0.1107, 0.3726, 0.0362], ["As", 0.3747, 0.1101, 0.0371], ["P", 0.1338, 0.8777, 0.0378], ["As", 0.3815, 0.6245, 0.037], ["P", 0.6171, 0.3658, 0.0345], ["As", 0.885, 0.1384, 0.0398], ["P", 0.6326, 0.8742, 0.0426], ["As", 0.875, 0.6305, 0.0387], ["Ga", 0.9504, 0.2917, 0.993], ["Ga", 0.2897, 0.9537, 0.9957], ["Ga", 0.9839, 0.7827, 0.0027], ["Ga", 0.2631, 0.4745, 0.006], ["Ga", 0.5308, 0.1806, 0.9966], ["Ga", 0.766, 0.9939, 0.0072], ["Ga", 0.5257, 0.7504, 0.0011], ["Ga", 0.7328, 0.5159, 0.0011], ["Ca", 0.6771, 0.2008, 0.7363], ["Ca", 0.8222, 0.2171, 0.6318], ["Ca", 0.4762, 0.123, 0.8196], ["O", 0.4139, 0.8513, 0.9771], ["Ca", 0.0961, 0.4451, 0.6469], ["O", 0.5266, 0.4416, 0.9319], ["O", 0.8418, 0.3465, 0.416], ["O", 0.9981, 0.2353, 0.9486], ["Si", 0.5465, 0.4587, 0.7286], ["O", 0.643, 0.1122, 0.6193], ["Ca", 0.6685, 0.3082, 0.9402], ["O", 0.6695, 0.095, 0.9787], ["Ca", 0.325, 0.3339, 0.7531], ["O", 0.7697, 0.3764, 0.5999], ["O", 0.5971, 0.7585, 0.517], ["O", 0.4381, 0.8132, 0.5678], ["Si", 0.6791, 0.9958, 0.647], ["Ca", 0.5675, 0.5784, 0.4848], ["O", 0.3866, 0.6998, 0.6596], ["Ca", 0.794, 0.7602, 0.9339], ["O", 0.9789, 0.8345, 0.9091], ["O", 0.7199, 0.193, 0.8929], ["O", 0.6626, 0.2233, 0.8195], ["O", 0.034, 0.5981, 0.8961], ["O", 0.5105, 0.3181, 0.7187], ["Ca", 0.5914, 0.4006, 0.5659], ["O", 0.651, 0.1429, 0.4106], ["O", 0.0027, 0.9275, 0.7462], ["Si", 0.5042, 0.1674, 0.611], ["Ca", 0.3698, 0.8895, 0.9153], ["O", 0.9134, 0.4672, 0.7164], ["Si", 0.3118, 0.7243, 0.4633], ["O", 0.4322, 0.0444, 0.8793], ["Ca", 0.4761, 0.2227, 0.4434], ["Ca", 0.6375, 0.7457, 0.5865], ["O", 0.9674, 0.7329, 0.4653], ["O", 0.1859, 0.5986, 0.6842], ["O", 0.4033, 0.3103, 0.8086], ["O", 0.4743, 0.8534, 0.794], ["O", 0.0962, 0.185, 0.8097], ["Si", 0.7483, 0.1543, 0.8499], ["Si", 0.2952, 0.661, 0.8823], ["O", 0.6486, 0.4619, 0.7614], ["Ca", 0.7754, 0.621, 0.7411], ["O", 0.0529, 0.6972, 0.9637], ["O", 0.9064, 0.2377, 0.7423], ["O", 0.7968, 0.7163, 0.6805], ["Si", 0.0639, 0.7195, 0.9187], ["O", 0.7669, 0.3075, 0.6863], ["O", 0.3728, 0.1546, 0.4983], ["O", 0.4008, 0.619, 0.4518], ["Si", 0.4941, 0.1269, 0.5204], ["O", 0.4982, 0.308, 0.6199], ["O", 0.1878, 0.6467, 0.4761], ["Si", 0.048, 0.8108, 0.7696], ["O", 0.4131, 0.0824, 0.6343], ["Ca", 0.0251, 0.6172, 0.8306], ["O", 0.621, 0.8315, 0.9108], ["O", 0.0491, 0.0651, 0.8763], ["Si", 0.7698, 0.5942, 0.8593], ["Ca", 0.288, 0.7952, 0.8138], ["Ca", 0.8059, 0.721, 0.5109], ["O", 0.6616, 0.8249, 0.7452], ["Si", 0.4792, 0.8406, 0.5251], ["O", 0.489, 0.196, 0.9478], ["O", 0.3522, 0.5761, 0.9147], ["Ca", 0.9252, 0.9096, 0.8521], ["O", 0.2324, 0.0098, 0.9505], ["Ca", 0.9518, 0.4172, 0.9116], ["Ca", 0.4269, 0.0923, 0.703], ["O", 0.0122, 0.5039, 0.4469], ["O", 0.6427, 0.6476, 0.9772], ["Si", 0.2494, 0.6567, 0.6465], ["Ca", 0.3178, 0.1699, 0.9165], ["Ca", 0.9364, 0.7503, 0.6261], ["O", 0.8327, 0.9066, 0.4866], ["Si", 0.0353, 0.1843, 0.8512], ["O", 0.5234, 0.9791, 0.5188], ["O", 0.8876, 0.1977, 0.8405], ["O", 0.4365, 0.4846, 0.5244], ["Ca", 0.5895, 0.7511, 0.6841], ["Ca", 0.0868, 0.118, 0.7501], ["Si", 0.0672, 0.6393, 0.4477], ["Ca", 0.3157, 0.4458, 0.4743], ["O", 0.4484, 0.8744, 0.7188], ["O", 0.4787, 0.0072, 0.4379], ["Ca", 0.2325, 0.387, 0.8376], ["Si", 0.9002, 0.324, 0.705], ["O", 0.5554, 0.4148, 0.4431], ["Ca", 0.5762, 0.4127, 0.8193], ["Ca", 0.2575, 0.0148, 0.4602], ["Si", 0.384, 0.4331, 0.9257], ["Ca", 0.3366, 0.7019, 0.7228], ["O", 0.9937, 0.2886, 0.6715], ["O", 0.0717, 0.8302, 0.8146], ["O", 0.8176, 0.7309, 0.8502], ["O", 0.9507, 0.7005, 0.7646], ["O", 0.9559, 0.551, 0.6244], ["Ca", 0.8269, 0.8996, 0.7094], ["Si", 0.9592, 0.8888, 0.4639], ["Ca", 0.6693, 0.0083, 0.4656], ["O", 0.6445, 0.6346, 0.4164], ["Ca", 0.7791, 0.5038, 0.655], ["O", 0.1852, 0.7711, 0.6276], ["Ca", 0.3761, 0.6067, 0.5677], ["O", 0.6575, 0.0367, 0.6905], ["Si", 0.5376, 0.9023, 0.7551], ["O", 0.0806, 0.9433, 0.4795], ["O", 0.8499, 0.4963, 0.8358], ["Ca", 0.7356, 0.3561, 0.4709], ["O", 0.7412, 0.5031, 0.5139], ["O", 0.735, 0.0076, 0.8473], ["O", 0.3391, 0.3525, 0.8915], ["O", 0.5507, 0.5714, 0.5999], ["O", 0.1081, 0.6658, 0.4055], ["O", 0.7736, 0.5665, 0.9047], ["O", 0.6019, 0.538, 0.6931], ["O", 0.8754, 0.8957, 0.98], ["O", 0.6093, 0.1873, 0.498], ["Ca", 0.6057, 0.0389, 0.916], ["Ca", 0.8682, 0.5104, 0.5683], ["Ca", 0.9369, 0.3511, 0.7972], ["O", 0.8317, 0.4049, 0.9734], ["O", 0.8229, 0.9728, 0.6434], ["O", 0.4181, 0.5233, 0.7395], ["O", 0.5477, 0.0493, 0.7597], ["O", 0.103, 0.4615, 0.7892], ["O", 0.1799, 0.7541, 0.7569], ["Ca", 0.4602, 0.4804, 0.6473], ["O", 0.6252, 0.5939, 0.8489], ["O", 0.4941, 0.1639, 0.5646], ["Ca", 0.078, 0.5668, 0.7379], ["O", 0.3622, 0.8051, 0.499], ["O", 0.0709, 0.3115, 0.8704], ["Ca", 0.6117, 0.819, 0.8458], ["O", 0.2978, 0.305, 0.4317], ["O", 0.9281, 0.9246, 0.4204], ["Ca", 0.3751, 0.8859, 0.6236], ["O", 0.2686, 0.5381, 0.6191], ["O", 0.2653, 0.1635, 0.7295], ["O", 0.8281, 0.7099, 0.5729], ["O", 0.2044, 0.7544, 0.9054], ["Ca", 0.566, 0.6275, 0.913], ["O", 0.3051, 0.4019, 0.9633], ["O", 0.1438, 0.1018, 0.4109], ["O", 0.5955, 0.8804, 0.6349], ["O", 0.2818, 0.8216, 0.4311], ["O", 0.2363, 0.6053, 0.8452], ["Ca", 0.0297, 0.0338, 0.9385], ["O", 0.4016, 0.7513, 0.8688]]}, "definitions": "The barrier for holes is the channel's valence edge less the insulator's, and that for electrons is the insulator's conduction edge less the channel's. By our own rule, the glass's valence edge passes over one filled level for every 20 anions, which in oxides usually puts it 0.2 to 0.7 eV under the highest, and with nitrogen can put it further. Its conduction edge passes over up to as many empty levels that are spread over fewer than ten atoms.", "run_times": ["r²SCAN and HSE06 on the channel's crystal in our DFT code (8 atoms): 49 s on 16 vCPUs (AMD EPYC).", "melt, quench and vibrations of the glass with PET-MAD, 6 runs (115 atoms): 1,193 to 2,113 s each on 4 vCPUs (Intel Xeon).", "r²SCAN relaxation of the glass in our DFT code, 6 runs (115 atoms): 186 to 749 s each on 16 vCPUs (AMD EPYC).", "levels of the glass in our DFT code, once with HSE06 and twice with dielectric-dependent PBE0, 6 runs (115 atoms): 310 to 515 s each on 16 vCPUs (AMD EPYC).", "melt and quench of the insulator on the channel with PET-MAD, 10 runs (238 atoms): 510 to 1,295 s each on 16 vCPUs (AMD EPYC, Intel Xeon).", "r²SCAN relaxation of the stack in our DFT code, 10 runs (238 atoms): 265 to 829 s each on 16 vCPUs (AMD EPYC, Intel Xeon)."]}